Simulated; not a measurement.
{"formula": "Cu2Au3Ge", "space_group": "P4/mmm", "property": "Bader charges", "method": {"name": "r²SCAN, with Bader's analysis of the density", "program": "our DFT code", "known_error": "In our tests on over 100 crystals, our DFT code's and VASP's mean charges of an element differed by 0.01 e in the median, and by about 0.3 e at most, in perchlorates, where our DFT code's match a calculation with all the electrons."}, "notes": ["A Bader charge is not an oxidation state: in a salt it's usually smaller, and in an alloy it also counts how the atoms share the space.", "Our own script averages the atoms' charges, and gives any maximum of the density on a bond between two like atoms of a non-metal or metalloid to those atoms.", "Electrons between the atoms, as in an electride, count as an atom's unless the density has a maximum there.", "The values leave out spin–orbit coupling."], "structure": {"cell": {"a": 2.899, "c": 11.257}, "sites": [["Cu", "2g", 0, 0, 0.1533], ["Au", "1c", 0.5, 0.5, 0], ["Au", "2h", 0.5, 0.5, 0.3074], ["Ge", "1b", 0, 0, 0.5]], "relaxed_in": "r²SCAN", "starting_structure": "a calculated one from the Alexandria database"}, "values": {"mean_charges_e": {"Cu": 0.38, "Au": -0.34, "Ge": 0.25}, "mean_basin_volumes_Å3": {"Cu": 10.9, "Au": 18.7, "Ge": 16.7}}, "ground_state": {"method": "r²SCAN", "program": "our DFT code", "energy_above_hull_meV_per_atom": 105, "magnetic_order": "none"}, "run_times": {"this_property": ["Our DFT code, r²SCAN single point with Bader charges (6 atoms, 864 k-points): 20 s on 4 vCPUs (AMD EPYC)."]}}